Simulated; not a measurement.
{"formula": "Fe6Ge2C", "space_group": "P4/mmm", "property": "Bader charges", "method": {"name": "r²SCAN, with Bader's analysis of the density", "program": "our DFT code", "known_error": "In our tests on over 100 crystals, our DFT code's and VASP's mean charges of an element differed by 0.01 e in the median, and by about 0.3 e at most, in perchlorates, where our DFT code's match a calculation with all the electrons."}, "notes": ["Sites are numbered by element in the order of the structure's list, and are given only where an element's atoms differ by 0.05 e or more.", "A Bader charge is not an oxidation state: in a salt it's usually smaller, and in an alloy it also counts how the atoms share the space.", "Our own script averages the atoms' charges, and gives any maximum of the density on a bond between two like atoms of a non-metal or metalloid to those atoms.", "Electrons between the atoms, as in an electride, count as an atom's unless the density has a maximum there.", "The remaining notes are on the crystal's structure and ground state.", "r²SCAN puts the magnetic metals Cr, Fe and Co too low in energy beside many of their compounds, so one that has been made can seem unstable, most of all where that element is among its competing phases.", "r²SCAN can give a metal moments that are too large, or that the real one lacks, and can choose the wrong order."], "caution": "The crystal's structure or ground state is in some doubt; see the notes after the results.", "values": {"mean_charges_e": {"Fe": 0.36, "Ge": -0.39, "C": -1.41}, "charges_of_unlike_sites_e": {"Fe1": 0.17, "Fe2": 0.57, "Fe3": 0.35}, "mean_basin_volumes_Å3": {"Fe": 10.8, "Ge": 15.8, "C": 8.9}}, "structure": {"cell": {"a": 3.856, "c": 7.067}, "sites": [["Fe", "2e", 0, 0.5, 0.5], ["Fe", "2f", 0, 0.5, 0], ["Fe", "2g", 0, 0, 0.275], ["Ge", "2h", 0.5, 0.5, 0.259], ["C", "1a", 0, 0, 0]], "relaxed_in": "r²SCAN", "starting_structure": "a calculated one from the Alexandria database"}, "ground_state": {"method": "r²SCAN", "program": "our DFT code", "energy_above_hull_meV_per_atom": 155, "magnetic_order": "ferrimagnetic", "kind_of_order_is_decided_in_this_method": false}, "notes_on_the_results": {"notes": ["The remaining notes are on the crystal's structure and ground state.", "The magnetic order is undecided, since the lowest states are too close to rank with confidence."]}, "run_times": {"this_property": ["Our DFT code, r²SCAN single point with Bader charges (9 atoms, 810 k-points, spin-polarised): 2.5 min on 4 vCPUs (Intel Xeon)."]}}